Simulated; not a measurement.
{"formula": "MgAl2O4", "space_group": "Fd-3m", "property": "the elastic constants, and the bulk, shear and Young's moduli, in a hybrid", "method": {"name": "small strains in a hybrid, starting from the crystal as relaxed in B3LYP", "program": "dft", "run_in": "B3LYP", "as_run": ["The DFT code strained the relaxed crystal in B3LYP. Its stresses are corrected for a coarse k-mesh by runs of r²SCAN."], "in_general": "The crystal is strained slightly along each independent direction, in the hybrid that relaxed it and its own magnetic order. Each cell's atoms are relaxed on a coarse k-mesh, and r²SCAN's change of stress on a fine one corrects for that, except in a magnetic or correlated insulator, or where a strain nearly closes r²SCAN's gap. The moduli are Hill's means at 0 K. The DFT code relaxes the crystal and each strained cell's atoms, and gives the stresses. Our own scripts combine them and fit the constants."}, "notes": ["The DFT code strained the relaxed crystal in B3LYP. Its stresses are corrected for a coarse k-mesh by runs of r²SCAN."], "structure": {"origin_choice": 2, "cell": {"a": 8.119}, "sites": [["Mg", "8a", 0.125, 0.125, 0.125], ["Al", "16d", 0.5, 0.5, 0.5], ["O", "32e", 0.2636, 0.2636, 0.2636]], "relaxed_in": "B3LYP", "starting_structure": "a measured one from the Crystallography Open Database"}, "values": {"bulk_modulus_in_GPa": 194, "shear_modulus_in_GPa": 108, "Young's_modulus_in_GPa": 274}, "notes_on_the_results": {"notes": ["Elastic constants in GPa (atoms relaxed under strains of about 1%): C₁₁ = 279, C₁₂ = 152, C₄₄ = 155.", "A polycrystal, by Hill's mean: bulk modulus 194 GPa, shear modulus 108 GPa, Young's modulus 274 GPa, Poisson's ratio 0.27.", "Held at the hybrid's lattice and not its own, and with its atoms relaxed, r²SCAN gives a bulk modulus of 191 GPa and a shear modulus of 106 GPa."]}, "run_times": {"this_calculation": ["r²SCAN relaxation in a fixed cell for the elastic constants, 3 runs (14 atoms, 5×5×5 k-mesh): from 6 s (3 steps) to 17 s (5 steps) on 4 vCPUs (AMD EPYC), summing to 39 s.", "B3LYP relaxation in a fixed cell for the elastic constants, 2 runs (14 atoms, 3×3×3 k-mesh, 3 steps): 14 to 32 s each on 16 vCPUs (AMD EPYC).", "r²SCAN single point for the elastic constants, 4 runs (14 atoms): from 2 s (3×3×3 k-mesh) to 3 s (5×5×5 k-mesh) on 4 vCPUs (AMD EPYC), summing to 10 s.", "Together these used 16 vCPU-minutes."]}}